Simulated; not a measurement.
{"formula": "YCo2Al5", "space_group": "Immm", "property": "Bader charges", "method": {"name": "r²SCAN, with Bader's analysis of the density", "program": "our DFT code", "known_error": "In our tests on over 100 crystals, our DFT code's and VASP's mean charges of an element differed by 0.01 e in the median, and by about 0.3 e at most, in perchlorates, where our DFT code's match a calculation with all the electrons."}, "notes": ["Sites are numbered by element in the order of the structure's list, and are given only where an element's atoms differ by 0.05 e or more.", "A Bader charge is not an oxidation state: in a salt it's usually smaller, and in an alloy it also counts how the atoms share the space.", "Our own script averages the atoms' charges, and gives any maximum of the density on a bond between two like atoms of a non-metal or metalloid to those atoms.", "Electrons between the atoms, as in an electride, count as an atom's unless the density has a maximum there.", "The remaining notes are on the crystal's structure and ground state.", "r²SCAN puts the magnetic metals Cr, Fe and Co too low in energy beside many of their compounds, so one that has been made can seem unstable, most of all where that element is among its competing phases."], "structure": {"cell": {"a": 3.895, "b": 7.009, "c": 9.435}, "sites": [["Y", "2a", 0, 0, 0], ["Co", "4j", 0.5, 0, 0.26], ["Al", "2d", 0.5, 0, 0.5], ["Al", "8l", 0, 0.1896, 0.3384]], "relaxed_in": "r²SCAN", "starting_structure": "a calculated one from the Alexandria database"}, "values": {"mean_charges_e": {"Y": 1.69, "Co": -4.06, "Al": 1.29}, "charges_of_unlike_sites_e": {"Al1": 1.43, "Al2": 1.25}, "mean_basin_volumes_Å3": {"Y": 16.5, "Co": 30.4, "Al": 10.3}}, "ground_state": {"method": "r²SCAN", "program": "our DFT code", "energy_above_hull_meV_per_atom": 96, "magnetic_order": "none"}, "run_times": {"this_property": ["Our DFT code, r²SCAN single point with Bader charges (8 atoms, 720 k-points): 22 s on 4 vCPUs (AMD EPYC)."]}}